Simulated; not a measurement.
{"formula": "YbOCl", "space_group": "R-3m", "property": "effective masses", "method": {"name": "r²SCAN+rVV10 without spin–orbit coupling or phonons, as the bare bands' conductivity masses, averaged over each edge's carriers at 300 K", "program": "The DFT code and BoltzTraP2 26.3.1"}, "notes": ["A carrier's mass is the harmonic mean over directions.", "The distance to the next band is the least at one k-point, among the states within 0.1 eV of the edge.", "A density-of-states mass is that of one band with both spins which would hold as many carriers.", "Spin–orbit coupling on its heavy atoms can change the masses markedly.", "The moments are held in their order, which a real crystal may have lost at 300 K. Another order, even of nearly the same energy, can halve or double a heavy mass.", "Coordinates of k are in the reciprocal axes of the conventional cell.", "The remaining notes are on the crystal's structure and ground state.", "r²SCAN binds trivalent Yb too weakly, by about 0.6 eV for each Yb atom beyond its usual error, and divalent YbCl₂ by 0.4, in our tests against measurement. It also puts Yb's filled 4f levels too high, which narrows the gap of a compound of divalent Yb or closes it.", "Beside the open 4f shell of trivalent Ce, Eu or Yb, the gap in r²SCAN+rVV10 usually opens at the 4f levels, and was 4 to 8 times too narrow in our tests on five oxides.", "r²SCAN+rVV10 can choose the wrong magnetic order, or give one to a crystal that really has none."], "caution": "Some of these results are doubtful; see the notes after them.", "structure": {"cell": {"a": 3.71, "c": 27.546}, "sites": [["Yb", "6c", 0, 0, 0.1157], ["O", "6c", 0, 0, 0.1968], ["Cl", "6c", 0, 0, 0.3872]], "relaxed_in": "r²SCAN+rVV10", "starting_structure": "a calculated one from the Materials Project"}, "values": {"electron_mass_mₑ": 43, "electron_masses_by_direction_mₑ": {"in the ab plane": 41, "along c": 50}, "electron_density_of_states_mass_mₑ": 14, "effective_density_of_conduction_states_at_300_K_per_cm3": 1.3e+21, "conduction_bottom_at": "zone-boundary point k = (0, 0, 1.5)", "distance_to_the_next_conduction_band_of_its_spin_eV": 0.0, "distance_to_the_conduction_bottom_of_the_other_spin_eV": 4.02, "hole_mass_mₑ": 3.8, "hole_masses_by_direction_mₑ": {"in the ab plane": 4.8, "along c": 2.6}, "hole_density_of_states_mass_mₑ": 2.4, "effective_density_of_valence_states_at_300_K_per_cm3": 9.5e+19, "valence_top_at": "Γ", "distance_to_the_next_valence_band_of_its_spin_eV": 0.2, "distance_to_the_valence_top_of_the_other_spin_eV": 0.4}, "ground_state": {"method": "r²SCAN+rVV10", "program": "dft", "energy_above_hull_meV_per_atom": 0, "magnetic_order": "ferromagnetic", "kind_of_order_is_decided_in_this_method": false}, "notes_on_the_results": {"notes": ["HSE06 puts the conduction bottom near k = (0.4, 0, 1), so the electrons' masses may differ from these.", "The gap of these bands, 0.60 eV, is well under HSE06's, 4.34, so their edges may be other states than the real ones, or have other shapes.", "The remaining notes are on the crystal's structure and ground state.", "Only estimates put some other structures of this formula higher, so one may still be lower. They rest partly on a stored DFT result in the DFT code's r²SCAN, shifted by a fit to the scale of the DFT code's r²SCAN+rVV10, and partly on a structure that a learned potential relaxed, and DFT didn't.", "The magnetic order is undecided, since the lowest states are too close to rank with confidence.", "The gap depends on the order: in r²SCAN+rVV10 and on the same k-points, another state, with opposed spins and no net moment, has a gap that is 0.08 eV wider."], "on_the_method": {"known_error": "We have no test on magnets or on bands as narrow as its electrons' and holes', whose masses depend strongly on the functional, and whose real carriers often hop as small polarons."}}, "run_times": {"this_property": ["r²SCAN+rVV10 single point with band energies, 4 runs (6 atoms, 400 k-points, spin-polarised): from 16 s (bands at 94 k-points) to 23 s (bands at 320 k-points) on 16 vCPUs, summing to 77 s.", "BoltzTraP2, band interpolation and Boltzmann transport (6 atoms, 8 bands, 128 irreducible k-points): 9 s on 4 vCPUs (AMD EPYC).", "Together these used 21 vCPU-minutes."]}}